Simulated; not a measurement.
{"formula": "ScCu", "space_group": "Pm-3m", "property": "Raman spectrum", "method": {"name": "harmonic modes at Γ, from force constants by perturbation theory in r²SCAN", "program": "The DFT code, with our own scripts for the modes and their symmetries", "known_error": "In our tests on 8 metals, half of 23 measured Raman lines were met within 2.1%, but three were 13 to 15% off."}, "notes": ["The k-points can move a metal's low modes far: in our tests a denser mesh raised one by half in one metal, and made a large imaginary one real in another."], "caution": "The crystal's structure or ground state is in some doubt; see the notes after the results.", "values": {"lines_allowed_by_symmetry": 0, "strongest_line_cm-1": null, "strongest_line_percent_of_area": null, "strongest_line_efficiency_1e-9_per_cm_per_sr": 0, "total_efficiency_1e-9_per_cm_per_sr": 0, "lines": [], "optical_modes_by_where_symmetry_allows_them": {"infrared": "T1u"}}, "structure": {"cell": {"a": 3.236}, "sites": [["Sc", "1a", 0, 0, 0], ["Cu", "1b", 0.5, 0.5, 0.5]], "relaxed_in": "r²SCAN", "starting_structure": "a measured one from the Crystallography Open Database"}, "ground_state": {"method": "r²SCAN", "program": "dft", "energy_above_hull_meV_per_atom": 0, "magnetic_order": "none"}, "notes_on_the_results": {"notes": ["There is no first-order Raman line. Weaker scattering by pairs of phonons isn't calculated.", "A separate calculation of its harmonic spectrum, by frozen waves, found no imaginary mode at its own wavevectors.", "The remaining notes are on the crystal's structure and ground state.", "Learned potentials relaxed some other structures of this formula and put them higher, and DFT didn't calculate them, so one may still be lower."]}, "run_times": {"this_property": ["r²SCAN DFPT Γ-point phonons with their ground state (2 atoms, 5,488 k-points): 30 s on 16 vCPUs (AMD EPYC)."]}}